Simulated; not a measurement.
{"formula": "Ga2O3", "space_group": "C2/m", "property": "point defect", "of": {"defect": "interstitial Pd"}, "method": {"name": "DD-RSH-CAM supercell at one k-point, with the atoms relaxed from where r²SCAN left them after a search in PBEsol, and corrected for its size, with r²SCAN's changes of energy in a larger supercell of 160 atoms", "program": "VASP 6.6.1, with our DFT code for the band gap and the permittivities, and pydefect 0.10.1 for the correction", "known_error": "Only four levels of V to Ni in semiconductors were checked, which were 0.5 eV from measured ones on average and up to 1.2; those tests had no larger supercell, no relaxation in the hybrid and no 4d or 5d guest. This method failed a later check on impurities of many sorts, though it would have passed without the cases in Ge. It missed 6 of 24 measured levels, and we allowed at most a fifth. With each missed one put at a band edge, it was off by 19% of the gap on average, and a guess of mid-gap by 28%. That leaves out 82 more, which it hadn't settled or hadn't been run for. Of the 17 in hosts other than Ge it missed 3, and was off by 14%, against that guess's 25%."}, "notes": ["Charges from +4 to 0 were calculated, in a supercell of 80 atoms whose images lie 9.5 Å apart. There, at one mean-value k-point, away from Γ, VASP relaxed 36 defect structures with PBEsol, and then, with r²SCAN, the best at each charge that the defect held. A relaxation stops, often at its first step in the second functional, once it is predicted to gain under 4 meV more in the first or 8 meV in the second, and that gain is counted. One that runs out of steps may have up to 50 meV left. The size correction (after Kumagai and Oba) uses a static permittivity of 10.0 to 12.4 by axis.", "No charge more positive than +4 was calculated, though it may reach one, so a level may be missing. Each charge's spin was chosen at a k-point that splits degenerate levels, and in PBEsol unless another came close there, so a higher one may be the true one. Only its likeliest places were calculated, so a lower one may have been missed. Only the nearest neighbours are listed, so longer bonds may be left out.", "In our tests on nine oxides of Zn, Cd or main-group metals, DD-RSH-CAM's gap was always wider than the measured one, by 0.7 eV on average. So this gap may be too wide, and levels may lie nearer one edge or both than is given.", "The remaining notes are on the crystal's structure and ground state.", "The gap in r²SCAN is typically 20 to 30% too narrow, by our tests."], "caution": "Some of these results are doubtful; see the notes after them.", "structure": {"cell": {"a": 12.255, "b": 3.039, "c": 5.808, "beta": 103.81}, "sites": [["Ga", "4i", 0.0905, 0, 0.2948], ["Ga", "4i", 0.3413, 0, 0.1855], ["O", "4i", 0.1642, 0, 0.6092], ["O", "4i", 0.1733, 0, 0.0635], ["O", "4i", 0.4963, 0, 0.7562]], "relaxed_in": "r²SCAN", "starting_structure": "a measured one from the Crystallography Open Database"}, "values": {"host_band_gap_eV": 5.73, "stable_charges": [4, 2, 1, 0], "further_charges_may_be_stable": true, "transition_levels": [{"charges": "+4/+2", "above_valence_band_eV": 2.0, "below_conduction_band_eV": 3.73}, {"charges": "+2/+1", "above_valence_band_eV": 2.99, "below_conduction_band_eV": 2.74}, {"charges": "+1/0", "above_valence_band_eV": 4.07, "below_conduction_band_eV": 1.65}], "capture_of_a_carrier": {"charge_before": 1, "captures": "hole", "zero_phonon_line_eV": 2.99, "relaxation_energy_eV": 1.5, "mean_phonon_energy_meV": 56, "huang_rhys_factor": 26.9, "classical_barrier_to_nonradiative_capture_eV": 0.37, "emission_peak_if_radiative_eV": 1.48, "emission_width_at_300_K_eV": 0.77}}, "ground_state": {"method": "r²SCAN", "program": "our DFT code", "energy_above_hull_meV_per_atom": 0, "magnetic_order": "none"}, "notes_on_the_results": {"notes": ["VASP then relaxed the perfect cell and five of the defect's structures in DD-RSH-CAM, on the same lattice. The perfect cell's atoms moved by up to 0.05 Å, which gained 0.13 eV, and the defect's structures were given the same moves beforehand. The valence-band top is the perfect cell's highest level, moved by r²SCAN's step from its k-point to the true top. The gap of 5.73 eV is DD-RSH-CAM's by our DFT code on r²SCAN's structure, plus the 0.06 eV by which relaxing widened it at the cell's k-point. DD-RSH-CAM's share of exact exchange falls from 100% at short range to 26% at long range, which is the inverse of the crystal's electronic permittivity, and is half way between at 0.3 Å.", "With r²SCAN, VASP also relaxed the states that are stable or nearly so in a larger supercell, of 160 atoms whose images lie 12.2 Å apart, and corrected them likewise. That changed their energies by +0.23 eV at +4, +0.24 eV at +3, +0.06 eV at +2, +0.04 eV at +1 and −0.04 eV at 0. DD-RSH-CAM wasn't run in that cell, and its energies at those charges are given the same changes.", "As the Fermi level rises through the gap, the defect's charge goes from +4 to +2, then +1, then 0. (+4/+2) lies 2.00 eV above the valence-band top and 3.73 eV below the conduction-band bottom. It takes more than one electron at once (negative U), and there the charge +3 lies 0.25 eV higher. (+2/+1) lies 2.99 eV above the valence-band top and 2.74 eV below the conduction-band bottom. (+1/0) lies 4.07 eV above the valence-band top and 1.65 eV below the conduction-band bottom. No negative state was found to be stable in the gap.", "Counting from the valence-band top, the study from r²SCAN's energies, in HSE06's gap of 4.2 eV, has (+4/+2) at 1.26 eV; (+2/+1) at 2.07 eV; (+1/0) at 2.69 eV. That puts (+4/+2) 2.92 eV, (+2/+1) 2.10 eV and (+1/0) 1.49 eV below HSE06's conduction-band bottom.", "At a charge of +2, it has 4 O at 1.93 to 2.07 Å. At a charge of +1, with one unpaired electron and 78% of the atoms' spin on one Pd, it has 2 O at 1.98 Å. At a charge of 0, it has 2 O at 1.98 Å and 2 Ga at 2.39 Å. At a charge of +4, it has 6 O at 1.94 to 1.97 Å, and 2 Ga atoms have moved 1.5 Å away from it.", "The defect's own relaxation in DD-RSH-CAM gained 0.30 eV at +4, 0.26 eV at +3, 0.24 eV at +2, 0.10 eV at +1 and 0.09 eV at 0.", "At a charge of +1 the defect can capture a hole from the valence-band top, which frees 2.99 eV. The atoms then move, by 4.6 amu^½ Å in mass-weighted distance, and give 1.50 eV to phonons, so the emission peaks at 1.48 eV. Of that relaxation, 0.47 eV is the correction for the cell's size, mostly for the ions' polarisation beyond it. The motion and its forces are only those within the cell. By the forces that set off that motion, the phonons' mean energy is 56 meV, and so the Huang–Rhys factor is 27. That makes the band 0.68 eV wide at half its height in the cold, and 0.77 eV at 300 K. The two states' parabolas cross 0.37 eV up, which is the classical barrier to capture without light. Any error in DD-RSH-CAM's gap passes into these energies. Stiff modes rule the phonons' mean energy, so the Huang–Rhys factor is a lower bound. This isn't the light of a transition within Pd's own d or f shells, which wasn't calculated. This hybrid's light wasn't checked against measurement.", "Where Pd has a partly filled d or f shell, its levels are less sure, since its starting structures and spins come from semilocal functionals, and a hybrid too can misplace such a shell. No run was made at a negative charge, since the search stops where PBEsol shows no level of the defect's own for more electrons, so such a state isn't ruled out.", "The functionals r²SCAN, HSE06 and DD-RSH-CAM agree that this defect can turn positive (a donor level), and that it is stable at a charge of +4, +2, +1 and 0. A level counts here however deep it is, and needn't dope the crystal. Further charges may be stable in each. Of the levels that can be compared, (+4/+2) differs most: r²SCAN, HSE06 and DD-RSH-CAM put it 30%, 28% and 35% of the way up their gaps, and differ by 7% of the gap. These results aren't independent: each hybrid starts from r²SCAN's structures and spins and tries no other charge, and r²SCAN takes HSE06's band edges.", "Across a series of dopants between the atoms in this crystal, r²SCAN, HSE06 and DD-RSH-CAM mostly agree on the trend of the levels that all three give as values. Among 9 dopants, 30 pairs of those levels have the same charges and lie at least 5% of the gap apart in some functional, and all three put 28 of these pairs in the same order. That leaves out any level that one of them doesn't settle, on which they may agree less. On whether a dopant can turn positive, negative, both or neither anywhere in the gap, they agree for 9 of the 9 whose stable charges all three give."]}, "run_times": {"this_property": ["Our DFT code, r²SCAN DFPT permittivity and Born charges with their ground state (10 atoms, 96 k-points, further k-points of its own for the field's response): 20 s on 4 vCPUs (AMD EPYC 9R45).", "Our DFT code, RPA@r²SCAN dielectric matrix at one q-point with its ground state (10 atoms, 6 k-points, 943 empty bands, 150 eV screening cutoff): 6 s on 16 vCPUs (AMD EPYC).", "Our DFT code, DD-RSH-CAM single point (10 atoms, 72 k-points): 25 s on 16 vCPUs (AMD EPYC).", "Our DFT code, DD-RSH-CAM's screened stand-in single point with band energies (10 atoms, 72 k-points, bands at 5 k-points): 52 s on 16 vCPUs (AMD EPYC).", "Our DFT code, r²SCAN single point (10 atoms, 96 k-points): 14 s on 4 vCPUs (Intel Xeon).", "Our DFT code, HSE06 single point with band energies (10 atoms, 72 k-points, bands at 5 k-points): 32 s on 16 vCPUs (Intel Xeon).", "Our DFT code, r²SCAN single point with band energies (10 atoms, 200 k-points, bands at 4 k-points): 5 s on 4 vCPUs (Intel Xeon).", "Our DFT code, r²SCAN DFPT Γ-point phonons, permittivity and Born charges with their ground state (10 atoms, 96 k-points, further k-points of its own for the field's response): 20 s on 16 vCPUs (Intel Xeon).", "pydefect, finite-size charge corrections, 41 runs: 2 to 4 s each on 4 vCPUs, summing to 92 s.", "Its runs, timed or not, include those on the perfect crystal, and the semilocal search for the defect's structures."]}}